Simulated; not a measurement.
{"formula": "Sc6Ru5Rh", "space_group": "Immm", "property": "optical response and colour of a metal", "method": {"name": "r²SCAN", "program": "dft", "known_error": "In our tests on 21 metals, its reflectance near 633 nm missed the measured one by 4 percentage points in the median, but by 19 to 28 in copper, TiN and AuAl₂, and in an earlier test by 38 in VN."}, "notes": ["The spectrum is that of independent particles, without local fields or spin–orbit coupling. The free electrons' damping isn't calculated, but taken as 0.1 eV. The transitions between bands are smeared by 0.1 eV, and their lifetimes, which would smooth peaks and dips, are left out.", "A reflectance is a flat surface's at normal incidence, and the colour is that of its mirror reflection in daylight. They and ε are means over polarisations. The film is free-standing and has that mean ε, and the sunlight is AM1.5G. The sphere is far smaller than the wavelength, and a value for a range is a mean over photon energy. The dip is the lowest clear local minimum from 390 to 750 nm, and its place is only rough.", "The lowest plasmon is taken as the first energy at which ε₁ rises through zero with an ε₂ under 2, or under 5 if that zero is sharp. The strongest peak of energy loss can lie far higher. Over 8 eV ε₁ often grazes zero, so the plasmon can be many eV wide, and another zero could have counted. Its energy hasn't been tested against measurement."], "structure": {"cell": {"a": 4.519, "b": 6.388, "c": 13.554}, "sites": [["Sc", "4g", 0, 0.2465, 0], ["Sc", "8l", 0, 0.2517, 0.3321], ["Ru", "2b", 0, 0.5, 0.5], ["Ru", "4i", 0, 0, 0.1667], ["Ru", "4j", 0.5, 0, 0.3344], ["Rh", "2c", 0.5, 0.5, 0]], "relaxed_in": "r²SCAN", "starting_structure": "a calculated one from the Alexandria database"}, "values": {"unscreened_plasma_energy_of_free_electrons_eV": 6.41, "least_unscreened_plasma_energy_over_polarisations_eV": 6.03, "polarisation_of_plasmon_and_onset": "along b", "lowest_plasmon_eV": 11.05, "interband_onset_eV": null, "reflectance_percent": {"450 nm": 39, "550 nm": 41, "633 nm": 34, "650 nm": 32}, "permittivity_at_633_nm": {"ε1": 4.3, "ε2": 8.6}, "dip_in_reflectance": {"wavelength_nm": 670, "reflectance_percent": 32}, "interband_ε2": {"0.5 eV": 29, "0.75 eV": 13, "1 eV": 5.3, "1.25 eV": 4.6, "1.5 eV": 4.8, "2 eV": 8.7, "3 eV": 12, "5 eV": 13}, "colour_CIELAB": {"L*": 69, "a*": -6, "b*": 0, "C*": 6}, "sunlight_absorbed_by_an_opaque_piece_percent": 40, "daylight_through_a_10_nm_film_percent": 36, "width_of_hyperbolic_range_eV": 0.0, "absorption_of_a_small_sphere_in_water_um2_per_um3": {"400 to 700 nm": 15, "700 to 1350 nm": 11}, "mean_interband_ε2_from_800_to_2500_nm": 9.6}, "ground_state": {"method": "r²SCAN", "program": "dft", "energy_above_hull_meV_per_atom": 0, "magnetic_order": "none"}, "notes_on_the_results": {"notes": ["The free electrons' plasma energy is 6.41 eV (6.0 along a, 7.0 along b and 6.2 along c). The plasmon is given for light polarised along b, where the crystal conducts best. That polarisation's ε₁ first rises through zero at 1.80 eV, but with an ε₂ of 6.6 that is too damped to count as a plasmon. The lowest zero that is sharp, or has little loss, is the plasmon at 11.05 eV.", "Up to 8 eV, the mean ε₂ of the transitions between bands has a local peak of 21 at 4.0 eV. For light polarised along b, the ε₂ of the transitions between bands is already over 1 at 0.3 eV, the lowest energy that is looked at, so no onset is given. A clear window, in which it stays under 1 just above the plasmon, is looked for only where the plasmon lies under 5 eV.", "At 633 nm, depending on the polarisation, it reflects 35% along a, 32% along b and 34% along c, a contrast of 3 points.", "Between 0.5 and 5 eV, a small sphere of it in water absorbs with its most prominent peak at 1.66 eV, where its cross-section for each volume is 30 μm² per μm³ and ε is −2.9 + 5.7i for the polarisation that absorbs most. By 5 eV that cross-section has risen further, to 39. The sphere's plasmon needs ε₁ near −3.5 and a small ε₂.", "From 4.14 eV to 4.21 eV, ε₁ is negative for one polarisation and positive for another, and that is the widest of several such stretches. But to count as hyperbolic it has to be larger in size than ε₂ in both, and no such range is 0.05 eV wide. Within that stretch it comes nearest at 4.17 eV, where ε is 0.62 + 20i along a, −0.11 + 20i along b and −0.53 + 21i along c."]}, "run_times": {"this_property": ["r²SCAN single point with independent-particle optics (12 atoms, 320 k-points, 160-point k-mesh for the optics, 203 bands, k·p interpolation between the k-points): 3.6 min on 4 vCPUs (AMD EPYC)."]}}